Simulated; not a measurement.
{"formula": "Ti2Fe3Ge", "space_group": "P6_3/mmc", "property": "orbital make-up of the electronic states", "method": {"name": "r²SCAN, with Löwdin's projections of the states", "program": "our DFT code", "known_error": "In our tests on 61 crystals, our DFT code and VASP agreed within 0.05 eV on a centre and 1 point on a share nine times in ten, but another choice of orbitals often changes a share by 10 to 60% of itself, and typically moves a centre by 0.1 eV, or by 0.3 for an early metal's d and 0.7 for a metal's p."}, "notes": ["Our DFT code projects the states on free atoms' orbitals, made orthogonal by Löwdin's method, and our own script averages over energy, so counts and shares are approximate.", "A shell's centre is the mean energy of the middle 80% of its filled states, over all its element's atoms, and its marks are the means around their 10% and 90% points. Its count includes its share of the bonds, so a formally empty shell has one too.", "Energies are from the Fermi level, and states are counted down to −12 eV, or −17 for Ti 3d, Ge 4s and Ge 4p. A shell may have gaps between its marks, so its centre is a mean and needn't be a level. Weight in a distant band can pull a mark far out, and the centre too.", "Densities of states are of both spins, and are converged to about 5%, except beside narrow peaks and in dips. Those at the Fermi level are averaged over about 0.1 eV, so beside a steep edge they take in its tail.", "The rest of the states lies in shells that aren't named, such as most elements' outer s, or in no orbital, as between the atoms. Most metals' empty p shells aren't projected on, so their neighbours' counts and shares take in part of that weight.", "The remaining notes are on the crystal's structure and ground state.", "r²SCAN can give a metal moments that are too large, or that the real one lacks, and can choose the wrong order."], "values": {"filled_shells": {"Ti 3d": {"electrons_per_atom": 2.9, "centre_eV": -1.96, "lower_mark_eV": -4.4, "upper_mark_eV": -0.5}, "Fe 3d": {"electrons_per_atom": 6.8, "centre_eV": -2.62, "lower_mark_eV": -4.4, "upper_mark_eV": -1.0}, "Ge 4s": {"electrons_per_atom": 1.4, "centre_eV": -9.89, "lower_mark_eV": -10.9, "upper_mark_eV": -4.3}, "Ge 4p": {"electrons_per_atom": 3.4, "centre_eV": -4.09, "lower_mark_eV": -6.2, "upper_mark_eV": -1.2}}, "states_at_the_fermi_level_per_eV_per_atom": 0.38, "mean_states_per_eV_per_atom_in_ranges_from_the_fermi_level": {"−1.5 to 0 eV": 0.79, "−0.3 to 0 eV": 0.38, "0 to 0.3 eV": 0.43, "0 to 1.5 eV": 1.01}, "shares_at_the_fermi_level_percent": {"Ti 3d": 43, "Fe 3d": 35, "Ge 4p": 7, "Ge 4s": 1, "the rest": 14}, "states_at_the_fermi_level_per_eV_per_atom_of_its_element": {"Ti 3d": 0.49, "Fe 3d": 0.27, "Ge 4s": 0.014, "Ge 4p": 0.16}}, "structure": {"cell": {"a": 4.824, "c": 7.982}, "sites": [["Ti", "4f", "1/3", "2/3", 0.0643], ["Fe", "6h", 0.8281, 0.6562, 0.25], ["Ge", "2a", 0, 0, 0]], "relaxed_in": "r²SCAN", "starting_structure": "a calculated one from the Alexandria database"}, "ground_state": {"method": "r²SCAN", "program": "our DFT code", "energy_above_hull_meV_per_atom": 0, "magnetic_order": "ferrimagnetic"}, "notes_on_the_results": {"notes": ["Within 1.5 eV of the Fermi level the density of states, per eV and atom and averaged over about 0.1 eV, is highest (1.88) at +0.90 eV. Within 1.5 eV of the Fermi level it is lowest (0.37) at −0.20 eV."]}, "run_times": {"this_property": ["Our DFT code, r²SCAN single point with density of states (12 atoms, 405 k-points, 2,304-point k-mesh for the density of states, spin-polarised): 37 s on 16 vCPUs (AMD EPYC)."]}}